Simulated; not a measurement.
{"formula": "Cs3RbMn2Cl9", "space_group": "P-3m1", "property": "band gap", "method": {"name": "HSE06, without phonons or spin–orbit coupling", "program": "dft", "known_error": "In our tests HSE06 and r²SCAN disagreed on which magnets are half-metals, as on Co₂MnSi and Co₂FeSi, and we have no test of one spin's gap against measurement."}, "notes": ["HSE06 exaggerates a metal's splitting of the spins, and can make a half-metal of one that really has no such gap, or no moments.", "The calculation keeps the crystal's symmetry, so it could miss a gap that needs orbitals or charges to order, or atoms to pair.", "The remaining notes are on the crystal's structure and ground state.", "r²SCAN+U+rVV10 can choose the wrong magnetic order, or give one to a crystal that really has none."], "caution": "The crystal's structure or ground state is in some doubt; see the notes after the results.", "structure": {"cell": {"a": 7.279, "c": 9.845}, "sites": [["Cs", "1a", 0, 0, 0], ["Cs", "2d", "1/3", "2/3", 0.3026], ["Rb", "1b", 0, 0, 0.5], ["Mn", "2d", "1/3", "2/3", 0.8503], ["Cl", "3e", 0.5, 0, 0], ["Cl", "6i", 0.1759, 0.8241, 0.715]], "relaxed_in": "r²SCAN+U+rVV10 (U = 1.7 eV on Mn)", "starting_structure": "a calculated one from the Alexandria database"}, "values": {"band_gap_eV": 0.0, "gap_of_one_spin_eV": 5.39, "sizes_of_the_largest_moments_within_atomic_spheres_μB": {"Mn": 4.19}}, "ground_state": {"method": "r²SCAN+U+rVV10", "program": "dft", "energy_above_hull_meV_per_atom": 34, "band_gap_eV": 0.0, "magnetic_order": "ferromagnetic", "kind_of_order_is_decided_in_this_method": false}, "notes_on_the_results": {"notes": ["It is a half-metal in HSE06: the minority spin has a gap of 5.39 eV, with the Fermi level about 1.4 eV above the gap's lower edge.", "In r²SCAN+U+rVV10 it is a half-metal too.", "The remaining notes are on the crystal's structure and ground state.", "The magnetic order is undecided, since the lowest states are too close to rank with confidence.", "The ground state's Fermi level lies about 0.2 eV below a gap of about 3.3 eV, with 1 hole between them for every 15 atoms.", "The crystal comes out as a metal with its U, which suits insulators: a U favours moments, and an order of charges or orbitals that would open a gap can be missed."]}, "run_times": {"this_property": ["HSE06 single point with band energies (15 atoms, 36 k-points, bands at 4 k-points, spin-polarised): 2.3 min on 16 vCPUs (Intel Xeon).", "HSE06 single point with band energies (15 atoms, 36 k-points, bands at 4 k-points, spin-polarised): 60 s on 32 vCPUs (Intel Xeon).", "PBEsol+U single point, 2 runs (15 atoms, 9 k-points, spin-polarised): 13 s each on 4 vCPUs (Intel Xeon).", "PBEsol+U search for the lowest filling of the orbitals (15 atoms, 9 k-points, spin-polarised, light settings): 12 s on 4 vCPUs (Intel Xeon).", "Together these used 72 vCPU-minutes."]}}